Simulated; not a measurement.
{"formula": "BTe", "space_group": "R-3m", "property": "spin–orbit splittings at the band edges", "method": {"name": "r²SCAN with spin–orbit coupling", "program": "dft", "known_error": "In our tests on 11 semiconductors with no atom heavier than tellurium, r²SCAN's split-off energies were typically 5% under the measured ones (in Carrier and Wei, arXiv:cond-mat/0403409), while its gaps are usually too narrow, and its spin splittings have had only one test against measurement (Sakano et al., arXiv:1205.3005)."}, "notes": ["The bands, and so the gap, were made self-consistent with spin–orbit coupling, with no atom moved.", "The crystal has an inversion, which with time reversal keeps every level twofold, so no band's spins are split.", "Coordinates of k are in the reciprocal axes of the conventional cell.", "The remaining notes are on the crystal's structure and ground state.", "The gap in r²SCAN+rVV10 is typically 20 to 30% too narrow, by our tests.", "With spin–orbit coupling a gap in r²SCAN+rVV10 is usually too narrow, so it needn't be nearer the real one than the gap without."], "values": {"r²SCAN_gap_without_the_coupling_eV": 1.58, "r²SCAN_gap_with_the_coupling_eV": 1.44, "valence_top_at": "zone-boundary point k = (0, 0, 1.5)", "conduction_bottom_at": "zone-boundary point k = (0.5, 0, 0.5)", "valence_split_off_energy_eV": 0.78, "valence_spin_splitting_meV": 0, "valence_spin_splitting_coefficient_α_eV_Å": 0, "conduction_spin_splitting_meV": 0, "conduction_spin_splitting_coefficient_α_eV_Å": 0}, "structure": {"cell": {"a": 3.572, "c": 22.511}, "sites": [["B", "6c", 0, 0, 0.0372], ["Te", "6c", 0, 0, 0.2507]], "relaxed_in": "r²SCAN+rVV10", "starting_structure": "a guess, made by putting other elements into a known structure and scaling its cell"}, "ground_state": {"method": "r²SCAN+rVV10", "program": "dft", "energy_above_hull_meV_per_atom": 130, "magnetic_order": "none"}, "notes_on_the_results": {"notes": ["Without the coupling, the valence edge at the zone-boundary point k = (0, 0, 1.5) has three levels within 257 meV. With it, the second pair of levels there lies 126 meV lower than the first, and the third 871 meV lower. That fits one threefold level which the crystal field has split, with a split-off energy of 785 meV, though the levels' orbitals weren't examined.", "Without the coupling, the conduction edge isn't a threefold level that lies clear of the other bands, so it gets no split-off energy."]}, "run_times": {"this_property": ["r²SCAN single point, 2 runs (4 atoms): 6 s (121 k-points) and 7 s (512 k-points) on 4 vCPUs (AMD EPYC).", "r²SCAN single point with band energies, 2 runs (4 atoms, 121 k-points): 6 s (bands at 26 k-points) and 7 s (bands at 94 k-points) on 4 vCPUs (AMD EPYC).", "r²SCAN+SOC single point with band energies (4 atoms, 121 k-points, with a search for the band edges over many further k-points): 12 s on 4 vCPUs (AMD EPYC).", "Together these used 2.5 vCPU-minutes."]}}